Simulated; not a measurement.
{"formula": "AgZn2GaS4", "space_group": "I-42m", "property": "piezoelectric response", "method": {"name": "r²SCAN, from the Berry phases and stresses of strained cells, the Born charges and the vibrations at Γ, at 0 K", "program": "dft", "known_error": "In our tests of r²SCAN on three crystals like wurtzite, d₃₃ was 2 to 20% from the measured one, and a soft crystal's coefficients, or those whose electrons' and atoms' parts largely cancel, can be much further off."}, "notes": ["The coefficients are the independent ones of one domain, in Voigt's notation, with x along a and y in the plane of a and b. e is for a held strain, and d for a free crystal.", "The remaining notes are on the crystal's structure and ground state.", "r²SCAN puts Cu's and Ag's filled d levels too high, so such a compound's gap is typically 0.6 to 1.1 eV too narrow, and can close."], "caution": "Some of these results are doubtful; see the notes after them.", "values": {"largest_longitudinal_e_C_per_m2": 0.16, "largest_longitudinal_d_pC_per_N": 2.1, "largest_shear_d_pC_per_N": 4.3, "size_of_hydrostatic_d_pC_per_N": 0.0, "largest_longitudinal_g_mV_m_per_N": 26.6, "largest_thickness_coupling_k2_percent": 0.3, "largest_shear_thickness_coupling_k2_percent": 0.9, "largest_clamped_film_e31f_C_per_m2": 0.17, "largest_harvesting_figure_GPa": 0.4, "e_C_per_m2": {"e14": -0.17, "e36": -0.09}, "d_pC_per_N": {"d14": -4.3, "d36": -2.2}, "elastic_constants_GPa": {"C11": 99.3, "C12": 63.0, "C13": 63.4, "C33": 95.0, "C44": 38.2, "C66": 40.6}}, "structure": {"cell": {"a": 5.553, "c": 10.636}, "sites": [["Ag", "2a", 0, 0, 0], ["Zn", "4d", 0, 0.5, 0.25], ["Ga", "2b", 0, 0, 0.5], ["S", "8i", 0.2313, 0.2313, 0.3702]], "relaxed_in": "r²SCAN", "starting_structure": "a calculated one, made by putting other elements into a structure from the Materials Project or the Crystallography Open Database and relaxing it with the learned potential PET-OMat"}, "ground_state": {"method": "r²SCAN", "program": "dft", "energy_above_hull_meV_per_atom": 10, "magnetic_order": "none"}, "notes_on_the_results": {"notes": ["The longitudinal e is largest in size along (x, y, z) = (0.58, 0.58, 0.58), at −0.16 C/m². Of that, +0.74 comes from the electrons with the atoms held, and −0.90 from the atoms' shifts.", "A plate's most nearly longitudinal thickness vibration has a coupling k² of up to 0.3%, with the plate's normal along (x, y, z) = (0.58, 0.58, 0.58). Along it, the static permittivity with the cell held is 8.8, and the stiffness against stretching is 127 GPa. A shear thickness vibration's k² is up to 0.9%, with the normal along the lattice's [110].", "In a film that its substrate holds in the plane, the transverse coefficient e₃₁,f, which is the charge on its faces for a stretch in the plane, is up to 0.17 C/m² in size, with the film's normal along a. The harvesting figure e₃₁,f²/ε is up to 0.4 GPa, with the normal along a, where the film's relative permittivity is 8.8.", "In size, the largest longitudinal d is 2.1 pC/N, along (x, y, z) = (0.58, 0.58, 0.58). The largest voltage coefficient g of a plate with electrodes on its faces, which is d over the free crystal's permittivity, both along its normal, is 26.6 mV m/N, along (x, y, z) = (0.58, 0.58, 0.58). The largest shear coefficient of any cut is 4.3 pC/N in size, with the field along a, and the shear in the plane normal to the field. The crystal isn't polar, so an equal pressure on all sides gives no polarisation.", "The electrons' and the atoms' parts largely cancel, so e and the figures that follow from it are rough."]}, "run_times": {"this_property": ["r²SCAN DFPT Γ-point phonons, permittivity and Born charges with their ground state (8 atoms, 5×5×5 k-mesh, 6×6×6 k-mesh for the field's response in a reduced basis): 1.9 min on 16 vCPUs (AMD EPYC).", "r²SCAN single point with Berry-phase polarisation, 5 runs (8 atoms, 5×5×5 k-mesh): 14 to 40 s each on 4 vCPUs, summing to 2.4 min.", "Together these used 40 vCPU-minutes."]}}